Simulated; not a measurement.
{"formula": "Rb4SrNp3O12", "space_group": "Im-3m", "property": "magnetic ground state among collinear orders", "method": {"name": "r²SCAN", "program": "dft", "known_error": "On compounds of Ce, Yb and the actinides in our tests, it told rightly whether a magnet has a net moment or is an antiferromagnet in 29 of 41, and gave moments to 30 of 43 that have no magnetic order."}, "notes": ["The moments are spins alone, and a site's is that within a sphere whose radius is about 0.4 of its atom's shortest bond.", "A label such as O2 counts that element's sites, in the structure's order.", "The values with spin–orbit coupling rest on a further run, with no atom moved and the spins started along c. All the others leave it out. A small change in an actinide's spin doesn't show that the coupling matters little.", "A partly filled 5f shell has several states in r²SCAN, and a calculation can end in one that is up to 0.1 eV per atom above the lowest, with another gap and another ranking of the magnetic orders.", "The moments on neptunium are the spins alone, without the orbital moment, which opposes the spin and is usually as large or larger. The real moments on neptunium, and their order, may be quite different, or they may vanish.", "r²SCAN puts the filled 5f levels of neptunium too high and the empty ones too low, so the real gap may be much wider than r²SCAN's, as it was by 1.5 to 2 eV in our tests of three dioxides.", "With spin–orbit coupling a gap in r²SCAN is usually too narrow, so it needn't be nearer the real one than the gap without."], "caution": "Some of these results are doubtful; see the notes after them.", "structure": {"cell": {"a": 8.711}, "sites": [["Rb", "8c", 0.25, 0.25, 0.25], ["Sr", "2a", 0, 0, 0], ["Np", "6b", 0, 0.5, 0.5], ["O", "12d", 0.25, 0, 0.5], ["O", "12e", 0.2811, 0, 0]], "relaxed_in": "r²SCAN", "starting_structure": "a calculated one from the Alexandria database"}, "values": {"magnetic_order": "antiferromagnetic", "kind_of_order_is_decided_in_this_method": true, "net_moment_μB_per_formula_unit": 0.0, "site_moments_μB": {"Np": [0.95, -0.95], "O2": [0.04, -0.04]}, "with_spin_orbit": {"sizes_of_spin_moments_μB": {"Np": 0.88}}, "without_it_on_the_same_k_points": {"sizes_of_spin_moments_μB": {"Np": 0.95}}, "list_of_orders": [{"order": "the ground state's order (spins opposed in all of the Np–Np pairs at 4.36 Å)", "energy_meV_per_magnetic_atom": -13.7}, {"order": "spins opposed in 2/3 of the Np–Np pairs at 4.36 Å", "energy_meV_per_magnetic_atom": -9.1}, {"order": "spins opposed in 1/3 of the Np–Np pairs at 4.36 Å", "energy_meV_per_magnetic_atom": -4.6}, {"order": "parallel spins", "energy_meV_per_magnetic_atom": 0}]}, "ground_state": {"method": "r²SCAN", "program": "dft", "energy_above_hull_meV_per_atom": 0}, "notes_on_the_results": {"notes": ["By their coarse meshes of k-points, the list's energies can be several meV off.", "Spins are opposed in all of the Np–Np pairs at 4.36 Å and in none at 6.16 Å. The spins form alternating (111) layers, 2.5 Å apart. The pairs that O bridges at over 140° are Np–O–Np at 4.36 Å (180°), all opposed.", "This is the lowest state found from five collinear starts. The list's distances and energies, per Np, are from rougher runs with fewer k-points, on the structure relaxed from parallel spins. With the full k-points, and relaxed only where that promised a gain, this state lies 13.8 meV per Np below parallel spins. Relaxing this order promised next to no gain, so its structure is the one to which the parallel start relaxed. The list leaves out the state without moments, which lies at +651.", "The ground state's band edges weren't searched for again with spin–orbit coupling, so its gap with that may be too wide."]}}